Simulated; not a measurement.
{"formula": "Gd5Ru2O12", "space_group": "C2/m", "property": "lattice thermal conductivity", "of": {"temperature_K": 300}, "method": {"name": "the phonons' Boltzmann equation with three-phonon, four-phonon and isotope scattering but none by spins, and wave-like tunnelling between branches, on forces from r²SCAN", "program": "The DFT code, phono3py 4.13 and FourPhonon 1.3, with our own scripts for the force constants", "known_error": "In our test of r²SCAN near 300 K on 44 crystals that are bonded in three dimensions, it lay typically 13% above single crystals' measured values and 50% above polycrystals', and one in ten was off by a factor of 2. None of those was a metal or a magnet, or held hydrogen."}, "notes": ["The crystal is taken as perfectly ordered, and any mixing of its elements on one kind of site, as in a solid solution, would usually lower the conductivity, and greatly if their masses differ widely.", "The conductivity is a mean over directions, for the perfect lattice as it is at 0 K, whether or not that survives to this temperature.", "The force constants were fitted to the forces in 38 randomly displaced supercells, with Born charges found by perturbation theory with PBEsol+U, on the crystal as relaxed in that, with a U of 3.5 eV on Ru.", "The strongest bonds set the cubic forces' share, which says little of a loosely held atom.", "The carriers' medians are weighted by the heat that each mode carries, and that of the free path needn't be the product of the other two. These medians follow whichever modes still carry the heat, so more scattering can raise them.", "Branches are counted from the lowest at each wavevector.", "The phonons' mesh has 378 wavevectors, and a listed mode's share of the heat is that of all its equivalent wavevectors together. The modes nearest Γ also stand for the longer waves that the mesh misses, so their shares, and those of the lowest frequencies, depend on the mesh.", "Tunnelling between branches is in the conductivity, and is left out of the shares of the heat and of the medians.", "The grains' walls are taken to scatter every phonon. The values by axis within one grain have the bulk crystal's tunnelling.", "An element's sites are numbered in the order in which the structure lists them.", "The heat capacity and the diffusivity too are the vibrations' alone.", "Wavevectors q are in the reciprocal axes of the conventional cell.", "The remaining notes are on the crystal's structure and ground state.", "r²SCAN can choose the wrong magnetic order, or give one to a crystal that really has none."], "caution": "The crystal's structure or ground state is in some doubt; see the notes after the results.", "structure": {"cell": {"a": 12.471, "b": 5.846, "c": 7.429, "beta": 107.47}, "sites": [["Gd", "2a", 0, 0, 0], ["Gd", "4i", 0.304, 0, 0.1412], ["Gd", "4i", 0.3097, 0, 0.6697], ["Ru", "4h", 0, 0.2356, 0.5], ["O", "4i", 0.0003, 0, 0.69], ["O", "4i", 0.4996, 0, 0.3228], ["O", "8j", 0.1539, 0.2507, 0.0756], ["O", "8j", 0.162, 0.2564, 0.5811]], "relaxed_in": "r²SCAN", "starting_structure": "a calculated one from the Open Quantum Materials Database"}, "values": {"conductivity_W_per_m_K": 9.5, "conductivity_by_axis_W_per_m_K": {"a": 8.9, "b": 12, "c": 8.1}, "isotopically_pure_conductivity_W_per_m_K": 9.7, "conductivity_in_100_nm_grains_W_per_m_K": 5.5, "conductivity_by_axis_within_one_100_nm_grain_W_per_m_K": {"a": 4.9, "b": 7.2, "c": 4.3}, "frequency_below_which_heat_is_carried_in_100_nm_grains_cm-1": {"50%": 79, "90%": 271}, "percent_of_heat_by_the_lowest_three_branches_in_100_nm_grains": 55, "lattice_thermal_diffusivity_mm2_per_s": 3.9, "isochoric_heat_capacity_MJ_per_m3_K": 2.42, "heat_carriers": {"median_free_path_nm": 74, "median_speed_km_per_s": 2.8, "median_lifetime_ps": 22, "percent_of_heat_capacity_that_carries_half_the_heat": 0.8}, "frequency_below_which_heat_is_carried_cm-1": {"50%": 57, "90%": 203}, "percent_of_heat_by_frequency_cm-1": {"0 to 50": 38, "50 to 100": 38, "100 to 150": 11, "150 to 200": 3, "200 to 250": 4, "250 to 300": 2, "over 300": 5}, "percent_of_heat_by_branch": {"1": 21, "2": 28, "3": 23, "4": 2, "5": 2, "6": 2, "7 to 57": 21}, "modes_that_carry_the_most_heat": [{"branch": 3, "at": "q = (0, 1/9, 0)", "equivalent_wavevectors": 2, "frequency_cm-1": 37, "speed_km_per_s": 5.6, "lifetime_ps": 94, "percent_of_heat": 4.1}, {"branch": 3, "at": "q = (0, 0, 1/7)", "equivalent_wavevectors": 2, "frequency_cm-1": 39, "speed_km_per_s": 5.6, "lifetime_ps": 74, "percent_of_heat": 3.5}, {"branch": 2, "at": "q = (0, 1/9, 1/7)", "equivalent_wavevectors": 4, "frequency_cm-1": 29, "speed_km_per_s": 3.1, "lifetime_ps": 130, "percent_of_heat": 3.3}, {"branch": 2, "at": "q = (1/3, 0, 0)", "equivalent_wavevectors": 2, "frequency_cm-1": 27, "speed_km_per_s": 2.8, "lifetime_ps": 170, "percent_of_heat": 2.8}, {"branch": 3, "at": "q = (1/3, 0, −1/7)", "equivalent_wavevectors": 2, "frequency_cm-1": 57, "speed_km_per_s": 5.5, "lifetime_ps": 40, "percent_of_heat": 2.4}, {"branch": 3, "at": "q = (0, 1/9, 1/7)", "equivalent_wavevectors": 4, "frequency_cm-1": 51, "speed_km_per_s": 5.2, "lifetime_ps": 33, "percent_of_heat": 2.4}, {"branch": 2, "at": "q = (0, 0, 1/7)", "equivalent_wavevectors": 2, "frequency_cm-1": 20, "speed_km_per_s": 3.1, "lifetime_ps": 170, "percent_of_heat": 2.3}, {"branch": 1, "at": "q = (1/3, 1/9, 0)", "equivalent_wavevectors": 4, "frequency_cm-1": 32, "speed_km_per_s": 2.7, "lifetime_ps": 79, "percent_of_heat": 1.9}], "heat_capacity_weighted_anharmonic_linewidth_percent_of_frequency": 1.3, "cubic_forces_at_classical_thermal_displacements_percent_of_harmonic": 15, "four_phonon_percent_of_heat_carrying_phonons_scattering": 3, "tunnelling_percent_of_conductivity": 4}, "ground_state": {"method": "r²SCAN", "program": "dft", "energy_above_hull_meV_per_atom": 0, "magnetic_order": "antiferromagnetic"}, "notes_on_the_results": {"notes": ["The forces are those of the antiferromagnetic state that was calculated, at 0 K. Its spins then have less symmetry than the crystal, so the fit averages the force constants over their domains, and misses the harmonic forces by 0.5%. Heat that the spins carry is left out, and so is their scattering of phonons. That scattering would lower the lattice's part, above all where the spins are disordered. In our test at 300 K, MnF₂, MnO and MnTe, and NiO and Fe₂O₃ with a U, came out at 0.7 to 1.4 times their measured conductivities, but Cr₂O₃ at 3.4 times.", "The conductivity would be 3% higher without four-phonon scattering, and unchanged in the relaxation-time approximation.", "Our own correction for the longest sound waves, which phono3py's mesh samples poorly, gives 15% of the conductivity.", "Tunnelling isn't calculated again for the mean values without four-phonon scattering, with one isotope of each element and in grains, but is held at 0.38 W/(m K).", "By the fitted force constants, the lowest optical mode at Γ is 96 cm⁻¹, with 76% of its kinetic energy on Gd (30% on Gd2 and 24% on Gd3) and 18% on Ru; and the lowest mode of the waves that double the cell, at q = (0, 0, 1/2), is 59 cm⁻¹, moving the atoms mostly along b, with 91% of its kinetic energy on Gd (44% on Gd2 and 30% on Gd1).", "A separate calculation of its harmonic spectrum, by frozen waves, found no imaginary mode at its own wavevectors.", "The remaining notes are on the crystal's structure and ground state.", "Without a U, the gap in r²SCAN of a compound with moments on an open d shell can be several times too narrow.", "The ground state leaves out spin–orbit coupling, which is strong on Ru, and can change or remove the moments, and with them the order and any gap."]}, "run_times": {"this_property": ["Drawing of randomly displaced supercells: 4 s on 4 vCPUs (AMD EPYC).", "r²SCAN single point, 42 runs (spin-polarised): from 58 s (114 atoms, 4 k-points) to 6.7 min (190 atoms, 2×2×2 k-mesh) on 16 vCPUs (AMD EPYC), summing to 2.0 h.", "PBEsol+U single point, 2 runs (38 atoms, spin-polarised): 9 s (18 k-points) and 42 s (80 k-points) on 16 vCPUs (AMD EPYC).", "PBEsol+U relaxation (38 atoms, 18 k-points, spin-polarised, 6 steps): 32 s on 16 vCPUs (AMD EPYC).", "PBEsol+U single point with band energies, 2 runs (38 atoms, 80 k-points, spin-polarised): 56 s (bands at 38 k-points) and 91 s (bands at 105 k-points) on 16 vCPUs (AMD EPYC).", "PBEsol+U DFPT permittivity and Born charges with their ground state (38 atoms, 60 k-points, 96-point k-mesh for the field's response in a reduced basis, spin-polarised): 19 min on 32 vCPUs (AMD EPYC).", "phono3py and FourPhonon, phonon Boltzmann transport with three-phonon scattering and randomly sampled four-phonon processes, after a fit of force constants to given forces (19 atoms, 378 three-phonon q-points): 6.5 min on 16 vCPUs (AMD EPYC).", "Together these used 46 vCPU-hours."]}}